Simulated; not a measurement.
{"formula": "SrIr", "space_group": "R-3m", "property": "magnetic moments under pressure", "method": {"name": "r²SCAN+rVV10, from cells of slightly less and more volume with the shape and atoms relaxed, at 0 K", "program": "dft", "known_error": "In our tests of r²SCAN on three strongly magnetic metals, the net moment's fall with pressure was within 12% of the measured one in two of them, but three times too small in YFe₂, and in 29 crystals whose d ln m/d ln V was 1 or more, another meta-GGA found no magnetic order in half, and typically differed by a factor of two in the rest."}, "notes": ["Its molecules, chains or layers are only weakly bound to one another, so the modulus, and any slope per GPa, is rough.", "The values leave out spin–orbit coupling.", "The remaining notes are on the crystal's structure and ground state.", "The magnetic orders were compared without spin–orbit coupling, which is strong on Ir, and can change which is lowest.", "r²SCAN+rVV10 can give a metal moments that are too large, or that the real one lacks, and can choose the wrong order."], "caution": "Some of these results are doubtful; see the notes after them.", "structure": {"cell": {"a": 4.306, "c": 24.561}, "sites": [["Sr", "6c", 0, 0, 0.0827], ["Ir", "6c", 0, 0, 0.3332]], "relaxed_in": "r²SCAN+rVV10", "starting_structure": "a calculated one from the Alexandria database"}, "values": {"log_moment_slope_with_log_volume": 0.3, "hydrostatic_bulk_modulus_GPa": 27.2}, "ground_state": {"method": "r²SCAN+rVV10", "program": "dft", "energy_above_hull_meV_per_atom": 42, "magnetic_order": "antiferromagnetic"}, "notes_on_the_results": {"notes": ["With 2% less and more volume (steps of 0.02 in ln V), and the shape and atoms relaxed, in the same magnetic order, the pressure changes by +0.58 and −0.51 GPa, which is a bulk modulus of 27.2 GPa. Each 1% of volume changes a by 0.13% and c by 0.75%.", "The integral of the spin density's size, which is 0.39 μB per atom, changes by −0.74% when squeezed and by +0.45% when stretched, so d ln m/d ln V is 0.30.", "Its elastic constants didn't settle whether the structure is mechanically stable, and these results are for it with its symmetry kept.", "The remaining notes are on the crystal's structure and ground state.", "The crystal lies 42 meV per atom above another structure of this formula, one built by analogy with a form of CaIr, in space group P6_3/mmc."]}, "run_times": {"this_property": ["r²SCAN+rVV10 relaxation in a fixed cell, 5 runs (8 atoms, 361 k-points, spin-polarised): from 14 s to 26 s (both of those: 2 steps) on 16 vCPUs (Intel Xeon), summing to 1.8 min."]}}